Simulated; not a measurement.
{"series": "Guests put into the same voids of amorphous W₃₉Si₂₃N₃₈, in which only the guest changes", "guest": "Si", "host": "amorphous W₃₉Si₂₃N₃₈", "what": "One extra Si atom, put in turn into each cell's roomiest void and the roomiest that lies 4.5 Å or more from that, and the lowest way that was found out of the place in which it comes to rest. That can be the site of a host atom, which it has pushed away. These are single hops, often uphill or with neighbours moving too, and not a path across the film.", "method": "Plane-wave PAW DFT in our DFT code, in neutral cells at the host's own lattice, with a Gaussian smearing of 0.1 eV and no vibrational terms. r²SCAN relaxed the atoms to about 0.025 eV/Å, and ran climbing-image elastic bands to 0.06, at the one k-point (¼, ¼, ¼) and without the program's default test that a top has only one unstable direction. Its energies are single points with a search for lower electronic states, on a shifted 2×2×2 mesh, with a smooth cutoff centred on 510 eV, and are extrapolated to no smearing. PBEsol and RPBE have the same structures, scaled to the host's volume in that functional, with no relaxation or search of their own, so a very low barrier can come out negative. They start from r²SCAN's state, or for a foreign guest from V to Ni afresh, with a moment on it.", "search": "The learned potential PET-MAD-S 1.6 let the guest fall, up to six times, to any lower state that it found within 2 Å or behind a barrier under 0.3 eV. It then pulled it in up to 16 directions until it rested in a well 2 Å or more away, and relaxed up to six of those paths. r²SCAN ran up to four of the lowest. From r²SCAN's start, another learned potential then made bands to up to 32 points around the guest, and r²SCAN ran up to three of the lowest. Where r²SCAN met a lower start, both searches proposed again from there, for up to six rounds in all. r²SCAN's lowest band from the last start that moves the guest 1.8 Å or more is given, with any that ends in a well preferred.", "definitions": "The solution energy is the cell's with the guest, less the host's and that of an atom of the guest's element. Where the host relaxed to a lower state once the guest was taken out, that state is the reference (host_settled_by_eV). The barrier is the path's top over its start, and the top over the element is the sum of those two. Any settling of the glass along the path counts in its top and end. An element's reference is its crystal, relaxed in each functional: diamond-type Si. A rate is (kT/h) exp(−barrier/kT), with that prefactor assumed, for a guest that is already at the start. It ignores the hop back, and so is no rate of diffusion. Neighbours lie within 0.45 Å of the sum of the two covalent radii. Charges and volumes are Bader's, and are null where the program warned of unstable basins at or beside the guest, and for Be, whose charges proved erratic. Moments are Hirshfeld's, and in a host that is otherwise no magnet a small one on the cell alone may be an artefact. atoms_near lists those within 3.6 Å of the guest, by their x, y and z from it in Å. band is at the one k-point, and gives each image's distance of the guest from its start in Å, and its energy in eV. Of the other bands, an unfinished one was usually stopped as too high, so its top is no saddle, and one to no well ends under 0.05 eV below its top. band's_warnings are the program's own codes. estimated_change_at_a_relaxed_volume_eV comes from the pressures and the bulk modulus, and isn't included in any value.", "lab_check": "This missed its check. It rests on three loose measurements of Cu's activation energy, with a mark of 25% on average. The last probably includes the energy of solution, and our mean top over the element is 58% under it. We found no value that we could use for amorphous Ta–N, Ta–Si–N, Ti–Si–N, W–N or a carbide. In 32 scored cases in metallic glasses the same barrier was on average 53% off, and too low in all. So these single hops' barriers and rates shouldn't be taken for those of long-range diffusion. No solution energy was checked.", "known_errors": "Sites differ, so in nitrides and carbides a case's mean solution energy has a standard error of about 0.24 eV (34% of its typical size), and its mean barrier one of 0.23 eV (18%). In other hosts those are 0.16 eV (26%) and 0.18 eV (16%). A missed path leaves a barrier too high, and a missed site leaves a solution energy too high and usually its barrier too low. A settling of the glass that no run exposed counts as binding, and leaves a solution energy too low. The later rounds of the search lowered the first round's top by over 0.1 eV in 161 of 791 voids. In 5% of hops the motion across the top is chiefly the host's, so the barrier of the guest's own step may differ. In 15 cases, a search twice as hard from another seed moved 90 solution energies by a mean of 0.24 eV (31% of their mean size): 22 down and 14 up by over 0.1 eV, and at worst by 2.0. It moved 88 barriers by a mean of 0.29 eV (22% of their mean size): 22 down and 24 up by over 0.1 eV, and at worst by 2.5. It moved those 15 cases' mean barriers by a mean of 0.16 eV (12% of their mean size). Going from the one k-point to the mesh moved 1309 barriers of voids and vacancies by a mean of 0.05 eV (5% of their mean size), and a 3×3×3 mesh then moved 16 voids' barriers by a mean of 0.02 eV (1% of their mean size). VASP's r²SCAN, on the same structures, differed from 23 barriers by a mean of 0.005 eV (0.5% of their mean size). The test of a top's order left 13 voids' barriers unchanged, 12 of them in metallic glasses. Three more, in trial cells of nitrides, gave no comparison, as the repeat found a lower start. No larger cell was tried.", "the_host": {"cells": "3 periodic cells with no surface, chosen from four or five for a low energy and no strong Bragg peak, though so small a cell can be partly ordered or demixed. Learned potentials quenched them from the melt (NEP89, under 1 GPa, at about 7 and 30 K/ps), with springs to keep hot anions from pairing. The learned PET-MAD-S 1.6 annealed each briefly and kept whichever of 330 or more local disturbances, swaps of unlike atoms among them, lowered it, and r²SCAN relaxed it to about zero stress. Such a glass can still settle further, and a deposited film can be more porous, less pure or crystalline.", "atoms_in_a_cell": {"N": 43, "Si": 26, "W": 43}, "in_r²SCAN_without_spin": {"density_g_cm3": 10.99, "one_cell's_rough_bulk_modulus_GPa": 190, "states_at_the_Fermi_level_per_eV_and_atom": 0.27, "mean_Bader_charges_e": {"N": -1.89, "Si": 1.61, "W": 0.91}}}, "over_the_voids": {"solution_energy_eV": {"count": 6, "mean": {"r²SCAN": -0.24, "PBEsol": -0.51, "RPBE": -0.07}, "r²SCAN's_range": [-0.96, 0.68], "r²SCAN's_standard_error": 0.26, "methods'_agreement_beyond_0.05_eV": {"on_each_member's_sign": {"agree": 5, "disagree": 1}, "on_each_pair's_order": {"agree": 12, "disagree": 2, "too_close_to_tell": 1}}}, "barrier_eV": {"count": 6, "mean": {"r²SCAN": 1.61, "PBEsol": 1.52, "RPBE": 1.36}, "r²SCAN's_range": [0.66, 2.57], "r²SCAN's_standard_error": 0.32, "methods'_agreement_beyond_0.05_eV": {"on_each_member's_sign": {"agree": 6, "disagree": 0}, "on_each_pair's_order": {"agree": 13, "disagree": 1, "too_close_to_tell": 1}}}, "top_over_the_element_eV": {"count": 6, "mean": {"r²SCAN": 1.37, "PBEsol": 1.01, "RPBE": 1.29}, "r²SCAN's_range": [0.59, 2.06], "r²SCAN's_standard_error": 0.2, "methods'_agreement_beyond_0.05_eV": {"on_each_member's_sign": {"agree": 6, "disagree": 0}, "on_each_pair's_order": {"agree": 14, "disagree": 1}}}}, "voids": [{"cell": 1, "took_the_site_of_a_host_atom": "Si", "solution_energy_eV": {"r²SCAN": -0.51, "PBEsol": -0.68, "RPBE": -0.43}, "barrier_eV": {"r²SCAN": 1.1, "PBEsol": 1.01, "RPBE": 0.82}, "top_over_the_element_eV": {"r²SCAN": 0.59, "PBEsol": 0.33, "RPBE": 0.38}, "end_over_start_eV": {"r²SCAN": 0.78, "PBEsol": 0.65, "RPBE": 0.55}, "log10_of_the_hop's_rate_per_s": {"100 °C": {"r²SCAN": -1.9, "PBEsol": -0.7, "RPBE": 1.8, "spread": 3.7}, "400 °C": {"r²SCAN": 4.9, "PBEsol": 5.6, "RPBE": 7.0, "spread": 2.1}}, "in_r²SCAN": {"start's_distance_from_the_void_Å": 2.5, "at_the_start": {"neighbours": {"N": {"count": 2, "shortest_Å": 1.78, "mean_Å": 1.78}, "Si": {"count": 1, "shortest_Å": 2.43, "mean_Å": 2.43}, "W": {"count": 3, "shortest_Å": 2.5, "mean_Å": 2.77}}, "charge_e": 1.36, "volume_Å³": 11.4, "moment_μB": 0.0, "atoms_near": "N 1.02 -1.40 -0.42; N -1.40 0.27 -1.07; Si -0.57 -0.14 2.35; W -0.02 2.22 1.16; W 0.30 -2.37 1.33; Si 1.09 -1.68 -2.14; N 0.61 -0.26 -2.97; W 0.97 1.83 -2.26; Si -2.95 -0.41 -1.00; N 0.02 3.05 -0.89; W -1.76 2.56 -1.25; N 2.76 0.84 -1.78; N -2.33 -0.95 2.33; W -1.28 0.68 -3.20"}, "host_atoms_displaced_over_1_Å_at_the_start": {"Si": 1, "W": 1}, "rise_in_the_cell's_pressure_on_insertion_GPa": 1.09, "estimated_change_at_a_relaxed_volume_eV": {"solution_energy": -0.05, "barrier": -0.13}, "at_the_top": {"neighbours": {"N": {"count": 1, "shortest_Å": 1.72, "mean_Å": 1.72}, "Si": {"count": 1, "shortest_Å": 2.47, "mean_Å": 2.47}, "W": {"count": 4, "shortest_Å": 2.49, "mean_Å": 2.75}}, "charge_e": 0.82, "volume_Å³": 13.3, "moment_μB": 0.0, "atoms_near": "N -0.55 0.34 -1.59; Si 0.97 -0.34 2.25; W 1.25 1.96 0.88; N -0.80 -1.03 2.15; N -2.37 0.65 0.58; W -1.07 -2.34 0.74; W -0.42 2.44 -1.50; Si -1.26 -1.08 -2.36; W -1.39 0.94 2.41; N -1.68 -2.25 -1.24; W 1.89 -2.41 1.03; N 2.74 -1.73 -0.56; N 1.40 2.88 -1.11; Si -2.63 2.20 -0.10; W 0.23 0.62 -3.50"}, "moving_most_across_the_top": "the guest", "at_the_end": {"neighbours": {"N": {"count": 2, "shortest_Å": 1.74, "mean_Å": 1.79}, "Si": {"count": 1, "shortest_Å": 2.49, "mean_Å": 2.49}, "W": {"count": 4, "shortest_Å": 2.67, "mean_Å": 2.72}}, "charge_e": 1.31, "volume_Å³": 10.6, "moment_μB": 0.0}, "jump_Å": 2.09, "neighbours_left_behind": 3, "other_atoms_that_moved_over_1_Å": ["Si 1.3"], "band": [[0.0, 0.0], [0.0, 0.35], [0.1, 0.01], [0.1, 0.05], [0.5, 0.78], [0.9, 0.98], [1.5, 1.12], [1.9, 0.88], [2.1, 0.74], [2.1, 0.73]], "other_bands'_tops_eV": ["1.12", "1.99 (unfinished)", "2.06 (unfinished)", "2.51 (unfinished)", "3.51 (unfinished)", "3.61 (unfinished)"], "moved_with_spin": false, "rise_in_the_cell's_pressure_from_start_to_top_GPa": 1.26}}, {"cell": 1, "solution_energy_eV": {"r²SCAN": -0.96, "PBEsol": -0.77, "RPBE": -0.62}, "barrier_eV": {"r²SCAN": 2.57, "PBEsol": 2.26, "RPBE": 2.14}, "top_over_the_element_eV": {"r²SCAN": 1.61, "PBEsol": 1.49, "RPBE": 1.52}, "end_over_start_eV": {"r²SCAN": 1.96, "PBEsol": 1.7, "RPBE": 1.62}, "log10_of_the_hop's_rate_per_s": {"100 °C": {"r²SCAN": -21.9, "PBEsol": -17.6, "RPBE": -16.0, "spread": 5.9}, "400 °C": {"r²SCAN": -6.1, "PBEsol": -3.7, "RPBE": -2.8, "spread": 3.3}}, "in_r²SCAN": {"start's_distance_from_the_void_Å": 1.8, "at_the_start": {"neighbours": {"N": {"count": 3, "shortest_Å": 1.7, "mean_Å": 1.76}, "Si": {"count": 1, "shortest_Å": 2.28, "mean_Å": 2.28}}, "charge_e": null, "moment_μB": 0.0, "cell's_moment_μB": 0.5, "atoms_near": "N 0.10 0.56 -1.60; N 0.69 0.94 1.24; N 0.98 -1.61 0.05; Si -1.85 -0.30 1.30; N -1.13 -1.82 1.72; Si 0.51 2.60 1.21; Si 2.56 -1.19 0.86; Si 0.11 -2.82 1.02; N -0.25 3.08 -0.27; N -1.55 0.77 2.66; Si 1.17 -2.31 -1.84; W -1.10 -0.65 -2.92; Si 1.49 0.67 -2.75; W 0.40 0.20 3.22; N 2.09 -0.70 2.48; N 3.43 -0.37 -0.44; W -0.43 2.38 -2.58"}, "host_atoms_displaced_over_1_Å_at_the_start": {"N": 1}, "rise_in_the_cell's_pressure_on_insertion_GPa": 1.34, "estimated_change_at_a_relaxed_volume_eV": {"solution_energy": -0.07, "barrier": -0.06}, "at_the_top": {"neighbours": {"N": {"count": 4, "shortest_Å": 1.72, "mean_Å": 1.94}, "Si": {"count": 2, "shortest_Å": 2.33, "mean_Å": 2.45}, "W": {"count": 2, "shortest_Å": 2.8, "mean_Å": 2.88}}, "charge_e": null, "moment_μB": 0.0, "atoms_near": "N 1.21 -0.48 -1.12; N -1.36 -0.79 -0.94; N 0.96 1.63 0.48; N -1.23 1.74 -0.72; Si -0.44 -1.23 1.93; Si -0.54 2.44 0.65; W 0.84 1.39 -2.28; N 2.03 -0.33 1.96; Si -1.40 0.13 -2.61; Si -2.69 -1.26 0.06; W 0.19 -1.80 -2.36; Si 1.88 1.31 1.91; N -2.10 -1.64 1.66; N -1.49 1.90 2.01; N -0.22 -0.33 3.40; Si 2.74 -0.44 -2.05; N 0.40 -2.73 2.21"}, "moving_most_across_the_top": "the guest", "at_the_end": {"neighbours": {"N": {"count": 3, "shortest_Å": 1.72, "mean_Å": 1.76}, "Si": {"count": 1, "shortest_Å": 2.35, "mean_Å": 2.35}, "W": {"count": 2, "shortest_Å": 2.75, "mean_Å": 2.83}}, "charge_e": 2.23, "volume_Å³": 7.3, "moment_μB": 0.0}, "jump_Å": 2.34, "neighbours_left_behind": 2, "other_atoms_that_moved_over_1_Å": ["Si 1.5"], "band": [[0.0, 0.0], [0.7, 0.49], [1.0, 0.09], [1.0, 0.23], [1.0, 0.32], [1.1, 0.9], [1.4, 2.01], [1.9, 2.55], [2.2, 2.39], [2.3, 1.87], [2.3, 1.88]], "band's_warnings": ["neb_end_point"], "other_bands'_tops_eV": ["2.68 (unfinished)", "3.05 (unfinished)", "3.08 (unfinished)", "3.56 (unfinished)"], "moved_with_spin": false, "rise_in_the_cell's_pressure_from_start_to_top_GPa": 0.57}}, {"cell": 2, "solution_energy_eV": {"r²SCAN": 0.68, "PBEsol": 0.29, "RPBE": 0.84}, "barrier_eV": {"r²SCAN": 0.66, "PBEsol": 0.66, "RPBE": 0.57}, "top_over_the_element_eV": {"r²SCAN": 1.33, "PBEsol": 0.96, "RPBE": 1.41}, "end_over_start_eV": {"r²SCAN": -0.1, "PBEsol": -0.14, "RPBE": -0.25}, "log10_of_the_hop's_rate_per_s": {"100 °C": {"r²SCAN": 4.0, "PBEsol": 4.0, "RPBE": 5.2, "spread": 1.2}, "400 °C": {"r²SCAN": 8.2, "PBEsol": 8.2, "RPBE": 8.9, "spread": 0.7}}, "in_r²SCAN": {"start's_distance_from_the_void_Å": 0.7, "at_the_start": {"neighbours": {"N": {"count": 3, "shortest_Å": 1.75, "mean_Å": 1.86}, "Si": {"count": 1, "shortest_Å": 2.51, "mean_Å": 2.51}, "W": {"count": 1, "shortest_Å": 2.92, "mean_Å": 2.92}}, "charge_e": 1.97, "volume_Å³": 9.7, "moment_μB": 0.0, "atoms_near": "N -0.09 1.74 -0.12; N -0.24 0.05 -1.85; N 1.14 0.14 1.59; Si -0.29 -2.48 0.28; W 0.93 1.98 -1.94; Si 0.49 -1.25 2.64; Si -0.77 2.71 1.11; Si -1.74 0.85 -2.40; N -2.94 -0.98 0.16; Si 2.75 -0.84 1.26; Si 0.57 -1.01 -2.96; N -2.15 1.80 1.51; Si -3.07 0.74 0.50; Si 1.65 1.85 2.05; N 2.11 -1.25 -2.21; N -2.93 1.40 -1.14; Si 2.87 1.98 0.00; N -1.18 -1.34 3.05"}, "host_atoms_displaced_over_1_Å_at_the_start": {}, "rise_in_the_cell's_pressure_on_insertion_GPa": -0.18, "estimated_change_at_a_relaxed_volume_eV": {"solution_energy": 0.0, "barrier": -0.01}, "at_the_top": {"neighbours": {"N": {"count": 2, "shortest_Å": 1.75, "mean_Å": 1.79}, "Si": {"count": 1, "shortest_Å": 2.2, "mean_Å": 2.2}}, "charge_e": 1.16, "volume_Å³": 13.8, "moment_μB": 0.0, "cell's_moment_μB": 0.7, "atoms_near": "N 0.62 1.05 -1.27; N -1.73 0.16 0.57; Si 0.85 -1.80 0.94; Si -0.71 2.04 -1.94; Si 1.63 0.11 -2.42; Si -1.78 -1.30 1.94; Si -2.03 1.93 0.99; N 0.68 -1.30 -2.65; Si -3.01 -0.92 -0.30; N -1.89 2.57 -0.64; W 1.16 -2.77 -1.30; N -2.40 -2.27 0.59; N -1.65 0.84 -2.85; N 2.25 1.28 2.27; N 3.14 -0.14 -1.65; W -1.38 -1.29 -3.01; Si 1.56 -0.05 3.20; N -0.11 -0.24 3.57"}, "moving_most_across_the_top": "the guest", "at_the_end": {"neighbours": {"N": {"count": 2, "shortest_Å": 1.84, "mean_Å": 1.87}, "Si": {"count": 1, "shortest_Å": 2.28, "mean_Å": 2.28}, "W": {"count": 2, "shortest_Å": 2.63, "mean_Å": 2.82}}, "charge_e": 0.97, "volume_Å³": 12.3, "moment_μB": 0.0, "cell's_moment_μB": 0.6}, "jump_Å": 2.33, "neighbours_left_behind": 3, "other_atoms_that_moved_over_1_Å": [], "band": [[0.0, 0.0], [0.2, 0.35], [0.4, 0.36], [0.9, 0.42], [1.1, 0.47], [1.6, 0.64], [2.3, -0.13]], "other_bands'_tops_eV": ["0.64", "0.65", "1.18 (unfinished)", "1.19 (unfinished)", "1.51 (unfinished)"], "moved_with_spin": false, "rise_in_the_cell's_pressure_from_start_to_top_GPa": 0.74}}, {"cell": 2, "solution_energy_eV": {"r²SCAN": -0.31, "PBEsol": -0.79, "RPBE": -0.13}, "barrier_eV": {"r²SCAN": 2.37, "PBEsol": 2.49, "RPBE": 2.12}, "top_over_the_element_eV": {"r²SCAN": 2.06, "PBEsol": 1.7, "RPBE": 1.99}, "end_over_start_eV": {"r²SCAN": 1.19, "PBEsol": 1.32, "RPBE": 1.08}, "log10_of_the_hop's_rate_per_s": {"100 °C": {"r²SCAN": -19.1, "PBEsol": -20.7, "RPBE": -15.7, "spread": 5.0}, "400 °C": {"r²SCAN": -4.6, "PBEsol": -5.5, "RPBE": -2.7, "spread": 2.8}}, "in_r²SCAN": {"start's_distance_from_the_void_Å": 1.3, "at_the_start": {"neighbours": {"N": {"count": 2, "shortest_Å": 1.89, "mean_Å": 1.9}, "Si": {"count": 1, "shortest_Å": 2.51, "mean_Å": 2.51}, "W": {"count": 5, "shortest_Å": 2.54, "mean_Å": 2.75}}, "charge_e": 1.08, "volume_Å³": 11.0, "moment_μB": 0.0, "atoms_near": "N -1.40 -0.23 -1.26; N -0.51 1.27 1.32; Si -1.00 1.51 -1.74; W 1.85 -1.11 -1.33; W 0.35 -2.23 1.23; W -0.71 -2.29 -1.25; Si -2.22 1.63 0.94; W 1.44 1.94 -1.68; W 0.61 0.33 2.92; N 1.69 -1.14 2.30; N -2.09 2.32 -0.63; N 1.56 2.84 0.12; N -3.19 0.20 0.87; W 3.03 -1.56 0.84; W -3.25 -1.15 -0.80"}, "host_atoms_displaced_over_1_Å_at_the_start": {}, "rise_in_the_cell's_pressure_on_insertion_GPa": 0.08, "estimated_change_at_a_relaxed_volume_eV": {"solution_energy": 0.0, "barrier": -0.04}, "at_the_top": {"neighbours": {"N": {"count": 1, "shortest_Å": 1.78, "mean_Å": 1.78}, "W": {"count": 5, "shortest_Å": 2.43, "mean_Å": 2.61}}, "charge_e": 0.79, "volume_Å³": 12.0, "moment_μB": 0.0, "atoms_near": "N -0.28 -1.59 0.74; W 1.74 1.33 -1.07; W -1.24 2.14 0.05; N 2.53 -0.31 0.11; N 1.19 0.42 2.22; W -2.04 -0.63 1.43; W 1.26 -2.12 -0.73; N -2.71 0.78 0.29; N 0.03 2.54 -1.46; W 0.10 2.09 2.13; W -0.02 -1.58 -2.84; Si 2.76 -0.05 1.75; W -1.66 -2.83 -0.20; W -0.16 1.44 -3.12"}, "moving_most_across_the_top": "the guest", "at_the_end": {"neighbours": {"N": {"count": 2, "shortest_Å": 1.75, "mean_Å": 1.76}, "W": {"count": 6, "shortest_Å": 2.48, "mean_Å": 2.71}}, "charge_e": 1.46, "volume_Å³": 9.0, "moment_μB": 0.0}, "jump_Å": 3.04, "neighbours_left_behind": 7, "other_atoms_that_moved_over_1_Å": ["W 1.1"], "band": [[0.0, 0.0], [0.8, 0.38], [1.0, 0.78], [1.1, 1.14], [1.2, 0.92], [1.5, 1.15], [2.3, 2.2], [2.8, 1.25], [3.0, 1.05]], "other_bands'_tops_eV": ["2.21", "2.54", "2.53 (unfinished)", "2.67 (unfinished)", "2.87 (unfinished)"], "moved_with_spin": false, "rise_in_the_cell's_pressure_from_start_to_top_GPa": 1.21}}, {"cell": 3, "doubts": ["Some of these results are doubtful; see the notes after them."], "solution_energy_eV": {"PBEsol": -0.09, "RPBE": 0.44}, "barrier_eV": {"r²SCAN": 1.11, "PBEsol": 1.08, "RPBE": 0.88}, "top_over_the_element_eV": {"r²SCAN": 1.47, "PBEsol": 0.98, "RPBE": 1.31}, "end_over_start_eV": {"r²SCAN": 0.92, "PBEsol": 0.92, "RPBE": 0.65}, "log10_of_the_hop's_rate_per_s": {"100 °C": {"r²SCAN": -2.1, "PBEsol": -1.6, "RPBE": 1.1, "spread": 3.2}, "400 °C": {"r²SCAN": 4.8, "PBEsol": 5.1, "RPBE": 6.6, "spread": 1.8}}, "host_settled_by_eV": {"r²SCAN": 0.65}, "in_r²SCAN": {"start's_distance_from_the_void_Å": 1.8, "at_the_start": {"neighbours": {"N": {"count": 2, "shortest_Å": 1.73, "mean_Å": 1.77}, "Si": {"count": 1, "shortest_Å": 2.63, "mean_Å": 2.63}, "W": {"count": 3, "shortest_Å": 2.45, "mean_Å": 2.58}}, "charge_e": 1.53, "volume_Å³": 10.0, "moment_μB": 0.0, "atoms_near": "N -0.62 -0.99 1.27; N -1.22 1.07 -0.79; W 1.76 -0.37 -1.66; N 2.43 -0.47 0.40; W 2.02 1.52 0.60; Si 0.08 1.95 -1.76; W 1.34 -0.77 2.22; Si -1.80 1.91 0.75; N 1.03 2.90 -0.63; N 0.74 -1.61 -2.60; Si -2.71 0.51 -1.65; Si -1.57 -2.46 1.43; N -2.88 0.71 1.39; W 0.03 2.12 2.57; N -3.12 -0.98 -0.81; W -1.55 0.14 3.02; N 1.26 -2.94 1.64"}, "host_atoms_displaced_over_1_Å_at_the_start": {}, "rise_in_the_cell's_pressure_on_insertion_GPa": 1.13, "estimated_change_at_a_relaxed_volume_eV": {"solution_energy": -0.06, "barrier": -0.12}, "at_the_top": {"neighbours": {"N": {"count": 2, "shortest_Å": 1.66, "mean_Å": 1.82}, "Si": {"count": 1, "shortest_Å": 2.34, "mean_Å": 2.34}, "W": {"count": 3, "shortest_Å": 2.33, "mean_Å": 2.54}}, "charge_e": 1.4, "volume_Å³": 8.9, "moment_μB": 0.0, "atoms_near": "N 0.40 -1.56 -0.39; N -1.94 0.39 -0.04; W 0.88 1.86 1.11; Si -1.09 1.84 -0.95; N -0.42 0.85 -2.28; W -1.51 -0.49 2.04; W 2.34 -1.29 0.49; Si -0.73 -2.80 -0.05; N 0.12 -1.29 2.76; N -2.25 -2.05 0.54; Si -2.93 -0.94 -0.65; W 2.87 1.21 -0.88; Si 1.14 1.25 -3.01; N -2.33 -1.27 -2.27; W 1.52 0.40 3.19; N 3.28 -0.73 -1.26"}, "moving_most_across_the_top": "the guest", "at_the_end": {"neighbours": {"N": {"count": 2, "shortest_Å": 1.7, "mean_Å": 1.78}, "Si": {"count": 1, "shortest_Å": 2.62, "mean_Å": 2.62}, "W": {"count": 4, "shortest_Å": 2.38, "mean_Å": 2.49}}, "charge_e": 1.61, "volume_Å³": 7.7, "moment_μB": 0.0}, "jump_Å": 2.59, "neighbours_left_behind": 4, "other_atoms_that_moved_over_1_Å": ["W 1.4"], "band": [[0.0, 0.0], [0.0, 0.06], [0.5, 0.27], [0.8, 0.2], [0.8, 0.25], [0.8, 0.16], [1.1, 0.48], [1.7, 1.17], [2.0, 1.06], [2.3, 1.06], [2.6, 0.99]], "other_bands'_tops_eV": ["1.17", "1.95 (unfinished)", "1.99 (unfinished)", "2.00 (unfinished)", "2.24 (unfinished)"], "moved_with_spin": false, "rise_in_the_cell's_pressure_from_start_to_top_GPa": 1.18}, "notes_on_the_results": {"doubts": ["The host settled by 0.7 eV around this guest, so its cell is no longer quite the one that other guests met."]}}, {"cell": 3, "doubts": ["Some of these results are doubtful; see the notes after them."], "solution_energy_eV": {"r²SCAN": -0.7, "PBEsol": -1.05, "RPBE": -0.51}, "barrier_eV": {"r²SCAN": 1.84, "PBEsol": 1.65, "RPBE": 1.66}, "top_over_the_element_eV": {"r²SCAN": 1.14, "PBEsol": 0.6, "RPBE": 1.15}, "end_over_start_eV": {"r²SCAN": 1.65, "PBEsol": 1.51, "RPBE": 1.49}, "log10_of_the_hop's_rate_per_s": {"100 °C": {"r²SCAN": -11.9, "PBEsol": -9.4, "RPBE": -9.6, "spread": 2.5}, "400 °C": {"r²SCAN": -0.6, "PBEsol": 0.8, "RPBE": 0.7, "spread": 1.4}}, "host_settled_by_eV": {"r²SCAN": 0.35}, "in_r²SCAN": {"start's_distance_from_the_void_Å": 3.6, "at_the_start": {"neighbours": {"N": {"count": 1, "shortest_Å": 1.81, "mean_Å": 1.81}, "Si": {"count": 1, "shortest_Å": 2.57, "mean_Å": 2.57}, "W": {"count": 6, "shortest_Å": 2.47, "mean_Å": 2.69}}, "charge_e": 0.57, "volume_Å³": 11.3, "moment_μB": 0.0, "atoms_near": "N -0.94 1.20 0.97; W -0.93 -2.22 0.56; W 0.50 1.06 -2.19; W 1.32 -1.56 1.53; W 2.47 0.65 -0.17; Si 0.99 1.91 1.41; Si 1.59 -1.20 -1.93; N -1.70 1.57 -1.64; Si -2.30 1.68 0.00; W -0.85 -1.91 -2.06; N -2.39 -1.04 1.41; W -1.36 0.29 2.82; Si -2.20 0.19 -2.55; N 0.47 1.52 3.01"}, "host_atoms_displaced_over_1_Å_at_the_start": {"N": 2, "Si": 1, "W": 3}, "rise_in_the_cell's_pressure_on_insertion_GPa": 0.32, "estimated_change_at_a_relaxed_volume_eV": {"solution_energy": -0.02, "barrier": -0.08}, "at_the_top": {"neighbours": {"N": {"count": 3, "shortest_Å": 1.7, "mean_Å": 1.95}, "Si": {"count": 1, "shortest_Å": 2.47, "mean_Å": 2.47}, "W": {"count": 3, "shortest_Å": 2.44, "mean_Å": 2.89}}, "charge_e": 1.65, "volume_Å³": 9.5, "moment_μB": 0.0, "atoms_near": "N -0.55 -0.32 1.58; N -1.63 1.21 0.00; N 0.79 1.75 0.94; W 0.91 -1.26 -1.88; Si -0.43 2.43 -0.08; N 0.20 2.26 -1.69; Si -0.32 0.91 -2.67; Si 2.78 -0.36 -0.63; W -2.38 0.50 1.87; Si -1.16 -2.46 -1.46; W 0.47 1.08 2.94; Si -0.78 -1.75 2.54; N -0.11 -2.90 1.39; W 1.90 -2.61 0.89; N -2.07 0.79 -2.62; N -2.51 -2.48 -0.45; W -3.38 0.74 -0.98"}, "moving_most_across_the_top": "the guest", "at_the_end": {"neighbours": {"N": {"count": 2, "shortest_Å": 1.72, "mean_Å": 1.79}, "Si": {"count": 1, "shortest_Å": 2.65, "mean_Å": 2.65}, "W": {"count": 3, "shortest_Å": 2.41, "mean_Å": 2.82}}, "charge_e": 1.53, "volume_Å³": 10.2, "moment_μB": 0.0}, "jump_Å": 2.55, "neighbours_left_behind": 7, "other_atoms_that_moved_over_1_Å": ["Si 1.7", "W 1.5"], "band": [[0.0, 0.0], [0.1, 0.28], [0.3, 1.51], [0.5, 1.02], [1.0, 1.14], [1.5, 0.73], [1.5, 0.91], [1.6, 1.14], [2.0, 1.86], [2.5, 1.69]], "other_bands'_tops_eV": ["2.00", "2.18 (unfinished)", "2.23 (unfinished)", "2.44 (unfinished)", "2.79 (unfinished)"], "moved_with_spin": false, "rise_in_the_cell's_pressure_from_start_to_top_GPa": 1.02}, "notes_on_the_results": {"doubts": ["The host settled by 0.3 eV around this guest, so its cell is no longer quite the one that other guests met."]}}], "run_times": ["a search for paths on the learned potential PET-MAD-S 1.6 (113 atoms): 2,287 s on 16 vCPUs (Intel Xeon).", "r²SCAN relaxations and elastic bands in our DFT code, for a guest in a void, 20 runs (113 atoms): 35 to 150 s each on one H100.", "searches for saddles and their ends with a learned potential, and not DFT, 11 runs (113 atoms): 119 to 201 s each on one shared H100.", "a search for paths on the learned potential PET-MAD-S 1.6, 3 runs (113 atoms): 1,935 to 2,826 s each on 4 vCPUs (AMD EPYC).", "searches for lower electronic states, and single points in r²SCAN, PBEsol and RPBE, in our DFT code, 9 runs (112 to 113 atoms): 30 to 116 s each on one H100.", "r²SCAN relaxation of an element's crystal in our DFT code (2 atoms): 6 s on 8 vCPUs (AMD EPYC).", "PBEsol relaxation of an element's crystal in our DFT code (2 atoms): 5 s on 8 vCPUs (AMD EPYC).", "RPBE relaxation of an element's crystal in our DFT code (2 atoms): 6 s on 8 vCPUs (AMD EPYC).", "searches for lower electronic states, and single points in r²SCAN, PBEsol and RPBE, in our DFT code, 2 runs (112 atoms): 32 s each on one H200."]}